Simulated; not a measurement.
{"material": "amorphous SiO₂/largely crystalline HfO₂ with an oxide layer of P", "family": "dipole layers between amorphous silica and largely crystalline hafnia", "design": {"dopant": "P", "codopant": null, "share": 50}, "added_cations_1e14_per_cm2": {"P": 7.26}, "method": "Learned potentials made this structure. NEP89 quenched the two films, and PET-MAD relaxed them, and then, with every mass set to 25 u, melted the middle of the stack at 5000 K, held it at 3200 K for 4.5 ps, cooled it to 1400 K in 9 ps and then to 100 K, and relaxed it. r²SCAN at 500 eV (PAW, Γ point, dipole correction) then relaxed it for up to 12 steps, towards 0.12 eV/Å. Atoms tagged 0 stayed where the potentials put them, and those tagged 2 moved as one body. The undoped stacks' and crystalline oxides' values were calculated beforehand in the DFT code, with the same PAW files. A threshold shift is the vacuum step of a blank, which is the same stack with a layer of HfO₂, less this stack's. In trials with P alone, no chain of bonds joined the silica to the hafnia in 3 of 16 cells. The shift of such a cell is that of two separate faces with the oxide between them, and not of a bonded gate stack.", "check_against_measurements": "This method missed its check: for six elements, differences between mean shifts were 0.32 V off, where 0.25 was allowed and predicting no change gives 0.44. That supports a large change's direction, and not its size. The other quantities are unchecked. No measured shift was compared for P.", "limits": "There is no silicon channel, gate metal or fixed charge, and the layer was put at the interface by hand. The potentials have no explicit long-range electrostatics. PET-MAD's energies favour large dipoles more than r²SCAN's do, so it probably exaggerates differences between layers. The slab's free faces can set its gap. The melt's height is fixed by an assumed volume for each oxide, which the added thickness mostly repeats.", "note": "This is one small glass. Its step scatters from glass to glass by 0.6 to 1.2 V, depending on the layer, so only the mean of many is a prediction. A state's shares are as the DFT code divides it among the atoms, and another division would give other shares.", "zero_of_the_shifts": "The blank only adds HfO₂ to HfO₂, which should shift nothing, yet its vacuum step lies 0.26 ± 0.05 V from that of the stack with no layer, for an unknown cause. So the zero of these shifts is unsure by about that much, and those from the blank were mostly more negative than the measured ones.", "threshold_shift_of_all_cells_V": {"mean": -0.386, "standard_error": 0.126, "cells": 123, "mean_from_the_stack_with_no_layer": -0.117}, "r2SCAN": {"vacuum_step_hafnia_less_silica_eV": -0.958, "slab_gap_eV": 3.733, "highest_filled_state_shares": {"O": 0.95, "Si": 0.0, "Hf": 0.05, "P": 0.0}, "lowest_empty_state_shares": {"O": 0.38, "Si": 0.01, "Hf": 0.03, "P": 0.58}, "threshold_shift_V": 0.504, "largest_force_left_eV_per_angstrom": 5.75, "dopants": {"P": {"effective_coordination_number": 3.68, "oxygen_bond_angstrom": 1.537, "share_of_its_oxygens_on_Si": 0.18, "share_of_its_oxygens_on_Hf": 0.75}}, "Si_O_Si_bridges": 45, "oxygens_on_one_Si": 7, "O_O_bonds": 1}, "structure_from_the_learned_potentials": {"cell_angstrom": [10.5, 10.5, 31.0], "elements": "O O Si Si Si O O O Si O O Si O O Si O Si O Si Si O O O O O Si O Si O O O O Si O Si Si O O Si O O O O Si O O O O O O Si O O Si O O O O O O Si O Si O Si Si O O O Si Si O O O O O O O Hf O O Hf O Hf O Hf Hf O Hf O Hf Hf O O Hf O O O Hf O O O O O O Hf O O Hf O O Hf O O Hf O Hf O Hf O Hf Hf Hf O Hf O Hf O O O Hf O O O O O O O O O Hf O O Hf O P O P O O O O P P O O O O O P O O P O O O P O O O O P", "tags": "1110001110011001101110100001111000000010001001111010111100111110101110002211112111212211122112112221222112211121111121111221221112121211221111121111111111111111111111111111", "positions_angstrom": [[5.566, 9.329, 10.929], [10.388, 1.25, 9.614], [0.381, 6.37, 11.274], [5.177, 0.056, 7.176], [10.236, 8.836, 7.561], [8.065, 0.122, 8.875], [3.482, 2.927, 12.888], [1.932, 10.108, 10.408], [6.698, 2.996, 11.194], [1.141, 4.42, 7.955], [4.697, 5.555, 5.995], [3.199, 1.743, 11.851], [8.829, 9.041, 13.5], [2.021, 5.082, 5.59], [1.091, 3.98, 6.389], [9.954, 7.675, 11.427], [4.844, 7.966, 11.47], [6.965, 6.523, 7.138], [9.4, 10.472, 9.775], [4.821, 5.043, 9.825], [1.278, 6.347, 9.908], [5.476, 10.496, 8.738], [8.072, 6.427, 9.648], [4.266, 1.364, 6.776], [8.49, 2.088, 7.146], [3.159, 6.142, 6.121], [2.283, 10.496, 5.805], [5.551, 0.339, 10.306], [4.584, 2.046, 15.113], [1.953, 2.166, 10.884], [4.952, 6.592, 10.523], [9.384, 10.019, 6.765], [2.674, 8.983, 6.319], [4.204, 9.258, 6.896], [2.622, 1.268, 6.789], [8.585, 3.684, 6.802], [8.774, 4.814, 7.982], [2.877, 6.382, 7.708], [1.485, 1.047, 9.798], [6.706, 0.15, 6.569], [2.934, 7.616, 5.437], [1.292, 8.655, 7.15], [0.862, 9.418, 12.645], [8.154, 0.487, 7.296], [1.854, 2.555, 6.21], [9.136, 10.171, 11.307], [3.243, 4.731, 9.613], [2.933, 0.381, 12.73], [5.35, 3.874, 10.796], [9.471, 7.399, 7.369], [4.096, 3.419, 14.313], [7.084, 4.106, 6.211], [7.449, 5.493, 12.198], [9.819, 9.055, 12.27], [6.697, 1.415, 10.745], [7.087, 3.321, 19.143], [10.009, 3.853, 5.956], [5.543, 4.683, 8.358], [3.272, 8.345, 11.773], [9.878, 5.128, 11.158], [8.285, 5.243, 10.832], [5.232, 4.484, 14.073], [2.271, 9.622, 11.917], [2.164, 1.002, 8.348], [6.893, 4.646, 13.627], [2.068, 5.464, 8.771], [10.133, 5.368, 14.35], [4.272, 1.213, 10.772], [6.877, 3.138, 12.778], [8.352, 6.4, 8.001], [6.032, 5.204, 6.885], [10.206, 9.215, 9.142], [9.415, 3.25, 23.919], [1.909, 10.111, 23.3], [9.842, 1.752, 21.945], [6.383, 9.748, 18.195], [3.478, 7.839, 21.856], [7.294, 0.947, 21.104], [3.352, 8.511, 23.748], [8.371, 7.942, 18.959], [10.224, 5.049, 22.026], [5.539, 7.174, 21.458], [9.993, 8.595, 25.563], [5.903, 3.556, 22.657], [1.94, 1.516, 25.225], [3.12, 1.475, 23.562], [5.317, 8.563, 17.077], [5.06, 5.568, 22.75], [8.888, 8.608, 15.407], [4.169, 3.293, 23.714], [8.726, 1.332, 23.714], [0.457, 10.349, 21.557], [4.658, 1.508, 21.919], [6.85, 4.667, 24.459], [5.97, 0.056, 22.606], [10.1, 3.41, 19.911], [9.806, 6.945, 23.678], [7.252, 7.658, 25.49], [5.977, 6.531, 24.538], [3.373, 10.008, 20.404], [9.92, 10.086, 23.423], [1.544, 3.467, 23.425], [2.021, 8.563, 25.378], [6.77, 1.949, 23.505], [2.406, 3.269, 19.832], [0.666, 6.837, 25.138], [1.763, 6.727, 23.44], [2.048, 1.605, 21.833], [8.435, 2.625, 20.489], [8.938, 6.85, 16.148], [1.932, 4.942, 25.448], [3.386, 1.413, 20.158], [1.641, 6.422, 19.652], [8.713, 0.972, 18.719], [7.654, 9.809, 19.729], [1.068, 8.487, 21.136], [8.759, 5.155, 23.68], [1.279, 9.329, 18.369], [0.947, 3.34, 21.335], [2.756, 5.343, 17.364], [3.216, 5.084, 19.404], [3.063, 5.088, 23.739], [0.552, 3.299, 25.119], [9.303, 9.677, 20.864], [8.422, 8.454, 24.085], [9.935, 1.334, 25.407], [2.778, 8.257, 19.73], [2.416, 5.032, 21.646], [3.676, 8.33, 17.989], [7.419, 10.248, 24.083], [9.064, 4.859, 16.243], [9.956, 5.125, 25.46], [8.921, 10.422, 16.425], [5.436, 8.303, 23.301], [7.768, 3.918, 21.912], [5.13, 3.87, 20.689], [3.981, 6.678, 24.8], [4.347, 10.435, 23.986], [7.847, 4.195, 14.879], [0.377, 1.034, 17.356], [0.962, 6.523, 21.558], [6.918, 6.342, 20.112], [7.463, 6.855, 23.013], [0.727, 10.184, 25.013], [1.928, 6.104, 15.116], [9.264, 1.168, 17.284], [4.71, 7.441, 15.28], [5.582, 3.34, 19.275], [6.816, 6.269, 14.355], [4.626, 10.266, 15.951], [0.637, 4.374, 16.485], [4.849, 4.269, 18.324], [7.538, 6.662, 18.725], [5.936, 7.484, 14.411], [0.283, 7.829, 14.592], [1.002, 0.85, 19.778], [1.242, 6.332, 12.708], [7.868, 3.739, 10.334], [2.846, 3.871, 15.297], [2.016, 4.889, 16.151], [8.346, 5.471, 18.165], [6.408, 6.976, 17.716], [3.665, 0.85, 15.627], [4.284, 6.692, 19.919], [6.298, 9.084, 21.1], [5.562, 7.814, 12.928], [0.67, 6.43, 14.193], [8.988, 2.53, 16.745], [2.734, 0.943, 18.083], [5.062, 1.903, 19.131], [6.811, 8.587, 15.121], [1.361, 0.327, 18.364]]}, "structure_after_r2SCAN": {"cell_angstrom": [10.5, 10.5, 31.0], "elements": "O O Si Si Si O O O Si O O Si O O Si O Si O Si Si O O O O O Si O Si O O O O Si O Si Si O O Si O O O O Si O O O O O O Si O O Si O O O O O O Si O Si O Si Si O O O Si Si O O O O O O O Hf O O Hf O Hf O Hf Hf O Hf O Hf Hf O O Hf O O O Hf O O O O O O Hf O O Hf O O Hf O O Hf O Hf O Hf O Hf Hf Hf O Hf O Hf O O O Hf O O O O O O O O O Hf O O Hf O P O P O O O O P P O O O O O P O O P O O O P O O O O P", "tags": "1110001110011001101110100001111000000010001001111010111100111110101110002211112111212211122112112221222112211121111121111221221112121211221111121111111111111111111111111111", "positions_angstrom": [[5.577, 9.236, 10.918], [10.38, 1.226, 9.642], [0.402, 6.24, 11.2], [5.177, 0.056, 7.176], [10.236, 8.836, 7.561], [8.065, 0.122, 8.875], [3.539, 2.784, 12.861], [1.9, 10.051, 10.404], [6.698, 2.903, 11.089], [1.141, 4.42, 7.955], [4.697, 5.555, 5.995], [3.188, 1.609, 11.842], [8.828, 8.653, 13.369], [2.021, 5.082, 5.59], [1.091, 3.98, 6.389], [9.991, 7.543, 11.302], [4.839, 7.868, 11.403], [6.965, 6.523, 7.138], [9.387, 10.456, 9.779], [4.801, 4.972, 9.8], [1.305, 6.365, 9.871], [5.476, 10.496, 8.738], [8.062, 6.387, 9.644], [4.266, 1.364, 6.776], [8.49, 2.088, 7.146], [3.159, 6.142, 6.121], [2.283, 10.496, 5.805], [5.551, 0.251, 10.303], [4.676, 1.707, 14.992], [1.957, 2.089, 10.905], [4.937, 6.518, 10.463], [9.384, 10.019, 6.765], [2.674, 8.983, 6.319], [4.204, 9.258, 6.896], [2.622, 1.268, 6.789], [8.585, 3.684, 6.802], [8.774, 4.814, 7.982], [2.877, 6.382, 7.708], [1.477, 1.004, 9.792], [6.706, 0.15, 6.569], [2.934, 7.616, 5.437], [1.292, 8.655, 7.15], [0.842, 9.24, 12.625], [8.154, 0.487, 7.296], [1.854, 2.555, 6.21], [9.132, 10.08, 11.305], [3.221, 4.676, 9.598], [2.892, 0.26, 12.734], [5.341, 3.789, 10.758], [9.471, 7.399, 7.369], [4.221, 3.133, 14.27], [7.084, 4.106, 6.211], [7.518, 5.314, 12.149], [9.816, 8.893, 12.163], [6.7, 1.322, 10.695], [7.393, 2.676, 19.127], [10.009, 3.853, 5.956], [5.543, 4.683, 8.358], [3.28, 8.258, 11.746], [9.91, 4.999, 11.028], [8.303, 5.132, 10.739], [5.341, 4.216, 14.097], [2.246, 9.51, 11.891], [2.164, 1.002, 8.348], [6.971, 4.413, 13.531], [2.068, 5.464, 8.771], [10.307, 5.054, 14.263], [4.264, 1.089, 10.783], [6.918, 2.952, 12.674], [8.352, 6.4, 8.001], [6.032, 5.204, 6.885], [10.206, 9.215, 9.142], [9.81, 2.711, 23.763], [2.304, 9.571, 23.144], [10.322, 1.312, 21.835], [6.727, 9.392, 17.752], [3.719, 7.493, 21.666], [8.34, -0.065, 21.139], [3.746, 7.972, 23.592], [8.556, 7.407, 18.843], [10.56, 4.502, 21.926], [5.708, 6.684, 21.215], [10.388, 8.055, 25.407], [6.386, 3.14, 22.583], [2.335, 0.976, 25.069], [3.516, 0.935, 23.406], [5.482, 8.217, 16.841], [5.408, 5.092, 22.575], [8.987, 8.228, 15.258], [4.564, 2.753, 23.558], [9.121, 0.792, 23.558], [0.9, 9.918, 21.473], [4.915, 0.526, 21.606], [7.245, 4.127, 24.303], [6.296, -0.643, 22.505], [10.459, 3.034, 19.77], [10.201, 6.405, 23.521], [7.647, 7.118, 25.334], [6.372, 5.991, 24.382], [2.87, 9.534, 20.368], [10.315, 9.546, 23.267], [1.939, 2.927, 23.269], [2.416, 8.023, 25.222], [7.102, 1.318, 23.061], [2.771, 2.691, 19.689], [1.061, 6.298, 24.982], [2.158, 6.187, 23.284], [2.402, 1.125, 21.678], [8.95, 2.054, 20.283], [8.972, 6.507, 16.035], [2.327, 4.402, 25.292], [3.654, 0.833, 19.993], [1.787, 5.989, 19.579], [8.89, 0.474, 18.52], [7.819, 9.196, 19.294], [0.677, 7.999, 21.052], [9.154, 4.615, 23.523], [1.348, 8.806, 18.229], [1.341, 2.872, 21.218], [2.997, 5.083, 17.268], [3.408, 4.6, 19.254], [3.458, 4.548, 23.583], [0.946, 2.76, 24.963], [9.267, 9.492, 20.963], [8.817, 7.914, 23.929], [10.33, 0.794, 25.25], [2.844, 7.78, 19.515], [2.701, 4.544, 21.443], [4.036, 8.258, 18.109], [7.814, 9.708, 23.926], [9.22, 4.527, 16.065], [10.351, 4.585, 25.304], [9.056, 10.057, 16.191], [5.831, 7.763, 23.145], [8.187, 3.33, 21.732], [5.503, 3.095, 20.726], [4.376, 6.138, 24.644], [4.742, 9.895, 23.83], [7.965, 3.916, 14.754], [0.56, 0.516, 17.152], [1.135, 6.067, 21.507], [7.091, 5.803, 19.981], [7.865, 6.311, 22.888], [1.122, 9.644, 24.856], [2.109, 5.804, 14.996], [9.461, 0.746, 17.078], [4.757, 7.132, 15.159], [5.885, 2.729, 19.248], [6.873, 6.0, 14.297], [4.671, 9.925, 15.79], [0.82, 4.161, 16.477], [5.155, 3.753, 18.386], [7.633, 6.144, 18.569], [5.987, 7.199, 14.274], [0.414, 7.523, 14.582], [0.836, 0.37, 19.606], [1.307, 6.144, 12.614], [7.853, 3.649, 10.214], [2.978, 3.548, 15.29], [2.193, 4.628, 16.07], [8.395, 4.969, 17.981], [6.493, 6.593, 17.648], [3.723, 0.522, 15.452], [4.455, 6.181, 19.754], [6.433, 8.612, 20.727], [5.582, 7.58, 12.839], [0.811, 6.15, 14.104], [9.219, 2.135, 16.618], [2.816, 0.398, 18.08], [5.358, 1.31, 18.947], [6.868, 8.276, 15.009], [1.422, -0.18, 18.279]]}, "run_times": ["melt and quench of 2 cells with the learned potential PET-MAD, 64 runs (172 atoms): 2,562 to 6,478 s each on 4 vCPUs (AMD EPYC, Intel Xeon).", "r²SCAN relaxation, 127 runs (172 atoms): 106 to 929 s each on 16 vCPUs (AMD EPYC, Intel Xeon).", "HSE06 single point, 4 runs (172 atoms): 365 to 768 s each on 16 vCPUs (AMD EPYC, Intel Xeon)."]}